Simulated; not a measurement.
{"formula": "C18H18Bi2Br6S4", "space_group": "P-1", "property": "Bader charges", "method": {"name": "r²SCAN+rVV10, with Bader's analysis of the density", "program": "our DFT code", "known_error": "In our tests on over 100 crystals, our DFT code's and VASP's mean charges of an element differed by 0.01 e in the median, and by about 0.3 e at most, in perchlorates, where our DFT code's match a calculation with all the electrons."}, "notes": ["Sites are numbered by element in the order of the structure's list, and are given only where an element's atoms differ by 0.05 e or more.", "A Bader charge is not an oxidation state: in a salt it's usually smaller, and in an alloy it also counts how the atoms share the space.", "Our own script averages the atoms' charges, and gives any maximum of the density on a bond between two like atoms of a non-metal or metalloid to those atoms.", "The values leave out spin–orbit coupling.", "The remaining notes are on the crystal's structure and ground state.", "Without spin–orbit coupling, the gap in r²SCAN+rVV10 of a compound of Pb, Bi or Po can be far wider than the real one, as it is in PbTe and Bi₂Te₃.", "With spin–orbit coupling a gap in r²SCAN+rVV10 is usually too narrow, so it needn't be nearer the real one than the gap without."], "values": {"mean_charges_e": {"Bi": 1.5, "C": -0.08, "H": 0.08, "S": 0.07, "Br": -0.55}, "charges_of_unlike_sites_e": {"C1": -0.18, "C2": 0.01, "C3": -0.14, "C4": -0.17, "C5": 0.0, "C6": 0.01, "C7": -0.14, "C8": 0.1, "C9": -0.2, "S1": 0.04, "S2": 0.1}, "mean_basin_volumes_Å3": {"Bi": 21.7, "C": 10.9, "H": 6.6, "S": 22.0, "Br": 38.8}}, "structure": {"cell": {"a": 6.908, "b": 9.369, "c": 11.502, "alpha": 90.81, "beta": 95.22, "gamma": 109.85}, "sites": [["Bi", "2i", 0.2014, 0.4535, 0.3925], ["C", "2i", 0.0111, 0.2019, 0.1506], ["C", "2i", 0.0657, 0.2294, 0.0372], ["C", "2i", 0.0952, 0.1104, 0.2201], ["C", "2i", 0.1951, 0.591, 0.888], ["C", "2i", 0.2084, 0.1734, 0.9951], ["C", "2i", 0.2383, 0.0541, 0.1778], ["C", "2i", 0.2433, 0.0235, 0.6507], ["C", "2i", 0.2984, 0.086, 0.0648], ["C", "2i", 0.4402, 0.0262, 0.0202], ["H", "2i", -0.003, 0.2946, 0.981], ["H", "2i", 0.0474, 0.5081, 0.905], ["H", "2i", 0.251, 0.1968, 0.9072], ["H", "2i", 0.2687, 0.1398, 0.6266], ["H", "2i", 0.2806, 0.6536, 0.9679], ["H", "2i", 0.2887, 0.535, 0.8474], ["H", "2i", 0.3013, 0.9834, 0.232], ["H", "2i", 0.3062, 1.0224, 0.7408], ["H", "2i", 0.3162, -0.0313, 0.5928], ["S", "2i", 0.0348, 0.0796, 0.3661], ["S", "2i", 0.1523, 0.7194, 0.7833], ["Br", "2i", 0.0139, 0.3393, 0.619], ["Br", "2i", 0.3914, 0.5876, 0.2058], ["Br", "2i", 0.4718, 0.6849, 0.5541]], "relaxed_in": "r²SCAN+rVV10", "starting_structure": "a measured one from the Crystallography Open Database"}, "ground_state": {"method": "r²SCAN+rVV10", "program": "our DFT code", "energy_above_hull_meV_per_atom": 139, "magnetic_order": "none"}, "notes_on_the_results": {"notes": ["The basins leave out 3% of the cell, where the density is under 0.001 electrons per bohr³."]}, "run_times": {"this_property": ["Our DFT code, r²SCAN+rVV10 single point with Bader charges (48 atoms, 60 k-points): 35 s on 16 vCPUs (AMD EPYC)."]}}